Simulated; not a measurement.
{"property": "XPS core-level shifts at a defect", "host": "zinc-blende AlAs", "formula": "AlAs", "space_group": "F-43m", "defect": "an interstitial H next to an interstitial H", "symbol": "H_i–H_i(0)", "charge": 0, "series": ["Core-level shifts of the host's atoms around an interstitial guest next to an interstitial H in zinc-blende AlAs"], "method": "Every value is calculated by DFT, and not measured, in the plane-wave PAW program VASP 6.6.1. The cell has 216 sites, on a lattice from r²SCAN in our DFT code, with one mean-value k-point, a cutoff of 320 eV and the PAW files Al_GW, As_GW and H. The start is the lowest state of this charge in an earlier search of many sites, shapes and spins, in r²SCAN and HSE06. Its relaxation is in the meta-GGA r²SCAN, as a closed shell. That state's bonds, charges and core levels are used to choose at most three atoms, within 5.5 Å of the defect. On that structure, r²SCAN, the screened hybrid HSE06 and the GGA PBEsol give each one's binding energy as the difference of two total energies (ΔSCF), without and with a whole core hole. Its electron leaves the cell, the valence electrons relax, and the atoms and the other core electrons are held. The hole has no spin, and there is no spin–orbit coupling. Such an energy holds a constant of the PAW file, so only its shift is given, from a reference in the same supercell. Our own code aligns each cell with the perfect one by its far atoms' core levels, and takes out the potential of a charged defect's images, as Kumagai and Oba's point charges (Phys. Rev. B 89, 195205) in the crystal's calculated static permittivity. Bader charges are from critic2, with the smooth valence density summed in the whole density's basins, so they can differ from all-electron ones. The warm-ups start from neutral atoms' density, which in a charged cell draws a harmless warning from VASP's mixer (BRMIX).", "definitions": "A positive shift is to a higher binding energy. It's that between two peaks of one sample, with one Fermi level, in the limit of few defects. A defect that moves the Fermi level also moves all the peaks together, which isn't counted. A charged defect's own potential is counted, with no screening by free carriers or by a nearby defect of the other sign. The initial-state part is from the Kohn–Sham core level in the ground state, and the screening part is the rest, which is negative where the electrons screen the hole better than at the reference. The final state is the one that an SCF with a closed shell reached, and there are no satellites, widths or intensities. Few atoms lie beside a dilute defect, so a shift doesn't show that its peak could be seen. A small v is a vacancy.", "lab_check": "This method missed its lab check, whose mark was a mean miss of 25%. On 36 shifts of a host's atom with one or two known bonds changed, r²SCAN's mean miss was 0.63 eV, or 56% of the measured shifts' mean size (59% in HSE06 and 52% in PBEsol). Of the 34 that were measured at 0.3 eV or more, it gave 33 the right sign and 1 almost no shift, but it gave the smaller shift of Si–H in silicon the wrong sign. All are lines of O, C, Si, Ge or As, so no metal's line was checked, and none was measured at a lone defect in a bulk crystal. They are of the same bond at a surface, at an interface or in a film, where its strain, screening and charge differ. Our shift was too large in 13 of the 14 where our defect was charged (mostly O–H), and too small in 15 of the 22 where it was neutral. On 6 shifts between two forms of a guest, mostly in heavily doped or implanted samples, r²SCAN's mean miss was 2.55 eV (89%), with every sign right. Most of that miss is from two shifts in SiO₂ between forms of opposite charge, which it made about 2.5 times too large.", "known_error": "In our tests in r²SCAN, a cell about twice as large moved 35 shifts at 16 charged defects by a mean 0.02 eV (1.5% of their mean size) and at most 0.08, and 12 shifts at 6 neutral ones by a mean 0.04 eV (6%) and at most 0.15, at a deep defect in silicon. A cutoff of 600 eV with harder PAW files for the light elements moved 20 shifts by a mean 0.01 eV (0.7%). Like atoms' core levels in the perfect cells differ by up to 0.04 eV, and mostly by under 0.01, so a shift of under 0.1 eV means little. Searching 61 defects again, with three times the random moves, found a lower state at 7 of their 183 stable charges (4%).", "notes": ["H has no core level.", "With one k-point, atoms that should be alike beside a deep defect in silicon can differ in their places and shifts, and the most shifted of them is the one given. This host has shown the same error.", "This PAW file for As freezes the shallow 3d shell that holds the hole, which can put its shifts off, above all beside O or F. ", "In our tests on a few gas molecules, the frozen core of this PAW file for Al put two Al 2p shifts a mean 0.15 eV (12%) off all-electron ΔSCF's in PySCF."], "lines": [{"line": "As 3d", "atom": "As8", "which": "of the As at and around the defect, the one with the largest initial-state shift, which is on or near a site of its own, 2.5 Å from the nearest part of the defect", "neighbours_in_r²SCAN": "4 Al at 2.46 to 2.49 Å", "Bader_charge_in_r²SCAN_e": -1.96, "against": "the line of As in the perfect crystal", "shift_eV": {"r²SCAN": 0.01, "HSE06": 0.01, "PBEsol": 0.01}, "agreement_between_methods": "The three methods agree that it's within 0.1 eV of zero. They span 0.00 eV.", "parts_in_r²SCAN_eV": {"initial_state": 0.05, "screening": -0.04}, "alignment_and_images_included_in_r²SCAN_eV": 0.01, "reference_sites_in_r²SCAN": [{"neighbours": "4 Al at 2.46 Å", "Bader_charge_e": -1.99}]}, {"line": "Al 2p", "atom": "Al6", "which": "of the Al at and around the defect, the one with the largest initial-state shift, which is on or near a site of its own, 2.3 Å from the nearest part of the defect", "neighbours_in_r²SCAN": "4 As at 2.45 to 2.49 Å", "Bader_charge_in_r²SCAN_e": 1.99, "against": "the line of Al in the perfect crystal", "shift_eV": {"r²SCAN": 0.04, "HSE06": 0.05, "PBEsol": 0.04}, "agreement_between_methods": "The three methods agree that it's within 0.1 eV of zero. They span 0.01 eV.", "parts_in_r²SCAN_eV": {"initial_state": 0.06, "screening": -0.02}, "alignment_and_images_included_in_r²SCAN_eV": 0.01, "reference_sites_in_r²SCAN": [{"neighbours": "4 As at 2.46 Å", "Bader_charge_e": 1.99}]}], "structure_in_r²SCAN": {"shape": "One H lies between the sites, with 1 H at 0.76 Å, 4 Al at 2.29 to 2.73 Å and 1 As at 2.47 Å. One H lies between the sites, with 1 H at 0.76 Å, 3 Al at 2.30 to 2.68 Å and 1 As at 2.47 Å. Those two atoms are 0.76 Å apart.", "largest_force_eV_per_Å": 0.03, "triplet_above_the_closed_shell_at_this_structure_and_k_point_eV": 2.09, "nearest_and_most_shifted_atoms": {"columns": "atom, x, y and z (Å from the defect's middle), Bader charge (e), and initial-state shift (eV; Al 2p and As 3d) from its own site in the perfect crystal, or for one of the defect's own atoms from its reference", "rows": ["H1 -0.378 -0.028 0.024 -0.08 –", "H2 0.378 0.028 -0.024 -0.08 –", "Al3 -1.428 -1.461 1.461 +1.99 +0.06", "Al4 1.424 1.433 1.459 +1.99 +0.06", "Al5 1.424 -1.458 -1.433 +1.99 +0.06", "Al6 -1.423 1.430 -1.430 +1.99 +0.06", "As7 2.846 -0.011 0.012 -1.96 +0.05", "As8 -2.848 -0.013 0.014 -1.96 +0.05", "As9 0.000 2.857 0.013 -1.97 -0.03", "As10 0.000 -0.013 -2.857 -1.97 -0.03", "As11 -0.002 -2.879 0.012 -1.97 -0.02", "As12 -0.002 -0.013 2.879 -1.97 -0.02", "Al13 4.258 1.411 -1.411 +1.99 +0.01", "Al14 -4.259 -1.436 -1.410 +1.99 +0.01", "Al15 -4.259 1.411 1.436 +1.99 +0.00", "Al16 4.257 -1.435 1.435 +1.99 +0.01"]}, "primitive_cell_Å": ["2.8394 -2.8394 0.0000", "-2.8394 0.0000 -2.8393", "2.8394 2.8394 0.0000"], "supercell_matrix": [[-3, -6, -3], [-3, 0, 3], [-3, 0, -3]], "nearest_image_Å": 17}, "run_times": ["r²SCAN relaxation in VASP, with core levels and a triplet's single point (218 atoms): 731 s on 16 vCPUs (Intel Xeon).", "r²SCAN relaxation of the perfect cell in VASP, with core levels (216 atoms): 472 s on 16 vCPUs (AMD EPYC).", "r²SCAN single points without a core hole and with each, in VASP, from a semilocal warm-up, 3 runs (216 to 218 atoms): 641 to 1,777 s each on 16 vCPUs (AMD EPYC).", "HSE06 single point without a core hole, in VASP, from a semilocal warm-up, 2 runs (216 to 218 atoms): 947 to 1,058 s each on 16 vCPUs (AMD EPYC, Intel Xeon).", "HSE06 single point with a core hole, in VASP, from a semilocal warm-up, 4 runs (216 to 218 atoms): 1,034 to 1,848 s each on 16 vCPUs (AMD EPYC, Intel Xeon).", "PBEsol single points without a core hole and with each, in VASP, from a semilocal warm-up, 3 runs (216 to 218 atoms): 235 to 355 s each on 16 vCPUs (AMD EPYC).", "PBEsol single point without a core hole, in VASP, from a semilocal warm-up (216 atoms): 310 s on 16 vCPUs (AMD EPYC).", "r²SCAN single point in VASP, and its Bader charges in critic2, 2 runs (216 to 218 atoms): 279 to 317 s each on 16 vCPUs (AMD EPYC, Intel Xeon)."]}